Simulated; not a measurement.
{"formula": "Ca3Dy2UN6", "space_group": "C2/m", "property": "electric field gradients and quadrupole couplings", "method": {"name": "r²SCAN", "program": "our DFT code", "known_error": "In our tests on 74 crystals, 83 quadrupole couplings of various elements lay typically 10% from the measured ones, and within 25% four times in five, though small ones can be far off."}, "notes": ["The gradients are for atoms at rest. Vzz is the tensor's principal value of largest size. A coupling is the size of eQVzz/h, for the isotope's tabulated quadrupole moment Q (Stone, IAEA, INDC(NDS)-0833, 2021). A site's number counts its element's sites in the structure's order. The gradients are calculated with harder PAW data than usual, which can change the gradients at elements other than U by about a tenth.", "Spin–orbit coupling is left out, which can move the gradients at and beside U. In our tests it moved some heavy elements' by next to nothing, and Bi's in Bi₂Se₃ by over half.", "Any hyperfine field from the 4f moments of Dy is left out.", "The remaining notes are on the crystal's structure and ground state.", "Dy is calculated as trivalent, with its 4f electrons held in the core, so their moment and levels are left out. Its PAW file is pslibrary's, regenerated with an added f projector that was set by agreement with VASP.", "In our tests against measurement, r²SCAN bound U₂N₃ too strongly, by 0.12 to 0.15 eV per atom, though it had UN's formation energy right.", "The gap in r²SCAN is typically 20 to 30% too narrow, by our tests.", "With spin–orbit coupling a gap in r²SCAN is usually too narrow, so it needn't be nearer the real one than the gap without.", "The ground state's values with spin–orbit coupling are our DFT code's without it, plus the changes that VASP finds in r²SCAN, since our DFT code can't add it with our PAW files that hold 4f electrons in the core."], "caution": "Some of these results are doubtful; see the notes after them.", "structure": {"cell": {"a": 5.998, "b": 10.391, "c": 6.02, "beta": 109.45}, "sites": [["Ca", "2a", 0, 0, 0], ["Ca", "4g", 0, 0.3331, 0], ["Dy", "4h", 0, 0.1667, 0.5], ["U", "2d", 0, 0.5, 0.5], ["N", "4i", 0.2643, 0, 0.7154], ["N", "8j", 0.2286, 0.3449, 0.7208]], "relaxed_in": "r²SCAN", "starting_structure": "a calculated one from the Alexandria database"}, "values": {"sites": {"Ca1": {"Vzz_1e21_V_per_m2": 3.43, "asymmetry": 0.97, "isotope": "43Ca", "quadrupole_coupling_size_MHz": 3.38, "highest_NQR_line_MHz": 0.652}, "Ca2": {"Vzz_1e21_V_per_m2": -2.32, "asymmetry": 0.02, "isotope": "43Ca", "quadrupole_coupling_size_MHz": 2.29, "highest_NQR_line_MHz": 0.49}, "Dy": {"Vzz_1e21_V_per_m2": null}, "U": {"Vzz_1e21_V_per_m2": 15.1, "asymmetry": 0.1, "Vzz_axis": "at 55° to its shortest bond (to N)"}, "N1": {"Vzz_1e21_V_per_m2": -0.5, "asymmetry": 0.46, "isotope": "14N", "quadrupole_coupling_size_MHz": 0.246, "highest_NQR_line_MHz": 0.213}, "N2": {"Vzz_1e21_V_per_m2": -0.51, "asymmetry": 0.72, "isotope": "14N", "quadrupole_coupling_size_MHz": 0.252, "highest_NQR_line_MHz": 0.234}}}, "ground_state": {"method": "r²SCAN", "program": "our DFT code", "energy_above_hull_meV_per_atom": 0, "magnetic_order_without_4f_moments": "none"}, "notes_on_the_results": {"notes": ["In 10²¹ V/m², Vzz comes out as +10.9 (asymmetry 0.04) at Dy. That isn't given as a value, since the 4f electrons are frozen as a round shell, which leaves out their own gradient.", "Where the asymmetry is near 1, Vzz's sign and axis say little.", "The remaining notes are on the crystal's structure and ground state.", "The ground state's band edges weren't searched for again with spin–orbit coupling, so its gap with that may be too wide."]}, "run_times": {"this_property": ["Our DFT code, r²SCAN single point with electric field gradients (12 atoms, 240 k-points, 800 eV cutoff): 59 s on 4 vCPUs (Intel Xeon)."]}}